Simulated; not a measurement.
{"formula": "V4Ge2N", "space_group": "Pbam", "property": "plasma frequency and Fermi velocity", "method": {"name": "r²SCAN", "program": "The DFT code and BoltzTraP2 26.3.1", "known_error": "In our tests on 28 metals, its plasma frequencies missed the measured ones by 13% in the median and were mostly too high, most of all in the magnets Fe and FeSn, at 1.7 and 2.6 times the measured."}, "notes": ["BoltzTraP2 interpolated the bands from 264 irreducible k-points. The sums over the Fermi surface are at 300 K, without spin–orbit coupling. The plasma frequency is Drude's, unscreened. All electrons are taken to have one mean free path λ, which isn't calculated. Correlations that make electrons heavier are left out.", "These are the figures of the magnetic order that is given, and can change much with that order.", "The remaining notes are on the crystal's structure and ground state.", "r²SCAN can give a metal moments that are too large, or that the real one lacks, and can choose the wrong order."], "values": {"plasma_frequency_eV": 2.43, "rms_fermi_velocity_1e5_m_per_s": 2.42, "resistivity_times_mean_free_path_1e-16_ohm_m2": 21.5, "lowest_plasma_frequency_eV": 1.94, "highest_plasma_frequency_eV": 3.12, "resistivity_times_mean_free_path_along_best_axis_1e-16_ohm_m2": 13.6, "resistivity_times_mean_free_path_along_worst_axis_1e-16_ohm_m2": 31.3}, "structure": {"cell": {"a": 6.532, "b": 9.092, "c": 2.986}, "sites": [["V", "4g", 0.1768, 0.0769, 0], ["V", "4h", 0.1379, 0.8063, 0.5], ["Ge", "4g", 0.0626, 0.3623, 0], ["N", "2b", 0, 0, 0.5]], "relaxed_in": "r²SCAN", "starting_structure": "a calculated one from the Alexandria database"}, "ground_state": {"method": "r²SCAN", "program": "dft", "energy_above_hull_meV_per_atom": 35, "magnetic_order": "antiferromagnetic"}, "notes_on_the_results": {"notes": ["The plasma frequency is 3.12 eV along b, 2.05 along c and 1.94 along a, with a root mean square of 2.43. On their own k-mesh, these sums have 0.49 states per eV and atom at the Fermi level.", "The resistivity times λ is 13.6 × 10⁻¹⁶ Ω m² along b, 29.2 along c and 31.3 along a, with a harmonic mean of 21.5."]}, "run_times": {"this_property": ["r²SCAN single point with band energies, 5 runs (28 atoms, 240 k-points, spin-polarised): from 61 s (bands at 50 k-points) to 5.2 min (bands at 320 k-points) on 16 vCPUs (AMD EPYC), summing to 15 min.", "BoltzTraP2, band interpolation and Boltzmann transport, 3 runs (28 atoms, 28 bands): from 4 s (50 irreducible k-points) to 5 s (264 irreducible k-points) on 4 vCPUs (AMD EPYC), summing to 13 s.", "Together these used 4.1 vCPU-hours."]}}